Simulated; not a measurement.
{"formula": "Rb4Mg3H10", "space_group": "Cmce", "property": "point defect", "of": {"defect": "Ba on Rb's site", "site": ["Rb", "8f", 0, 0.04, 0.3611]}, "method": {"name": "HSE06 supercell at one k-point, with the atoms held where r²SCAN left them after a search in PBEsol, and corrected for its size", "program": "VASP 6.6.1, with our DFT code for the band gap and the permittivities, and pydefect 0.10.1 for the correction"}, "notes": ["Only the nearest neighbours are listed, so longer bonds may be left out.", "The remaining notes are on the crystal's structure and ground state.", "The gap in r²SCAN is typically 20 to 30% too narrow, by our tests."], "caution": "Some of these results are doubtful; see the notes after them.", "structure": {"cell": {"a": 6.004, "b": 14.091, "c": 13.393}, "sites": [["Rb", "8f", 0, 0.04, 0.3611], ["Rb", "8f", 0, 0.243, 0.1042], ["Mg", "4a", 0, 0, 0], ["Mg", "8f", 0, 0.1239, 0.844], ["H", "8e", 0.25, 0.3856, 0.25], ["H", "8f", 0, 0.0252, 0.1447], ["H", "8f", 0, 0.2426, 0.3554], ["H", "16g", 0.2135, 0.0988, 0.9616]], "relaxed_in": "r²SCAN", "starting_structure": "a calculated one from the Materials Project"}, "values": {"host_band_gap_eV": 4.46, "stable_charges": [1, 0], "further_charges_may_be_stable": true, "transition_levels": [{"charges": "+1/0", "above_valence_band_eV": null, "below_conduction_band_eV": null}]}, "ground_state": {"method": "r²SCAN", "program": "our DFT code", "energy_above_hull_meV_per_atom": 0, "magnetic_order": "none"}, "notes_on_the_results": {"notes": ["Charges from +1 to −1 were calculated, in a supercell of 102 atoms whose images lie 11.4 Å apart. There, at one mean-value k-point, away from Γ, VASP relaxed 13 defect structures with PBEsol, and then, with r²SCAN, the best at each charge that the defect held. A relaxation stops, often at its first step in the second functional, once it is predicted to gain under 4 meV more in the first or 8 meV in the second, and that gain is counted. One that runs out of steps may have up to 50 meV left. The size correction (after Kumagai and Oba) uses a static permittivity of 6.8 to 10.8 by axis. Of two sites it is on the one that is lowest at a charge of +1, by 0.03 eV in PBEsol. Its other charges were started only there, and on another site its levels may differ.", "VASP then ran HSE06 on four of the defect's structures and on the perfect cell, with the atoms held. Those are the states that were stable in r²SCAN or might become so, and the hybrid hasn't tested any other charge. The valence-band top is the perfect cell's highest level, moved by r²SCAN's step from its k-point to the true top, and the gap of 4.5 eV is HSE06's by our DFT code.", "As the Fermi level rises through the gap, the defect's charge goes from +1 to 0. (+1/0) isn't settled: at a charge of 0, the study in r²SCAN, with self-interaction taken out, traps its electron, and the hybrid binds it less than that study does, and by under 0.6 eV if at all, on a structure from that study. Whatever that state's energy, the charges +1 and −1 cross 4.30 eV above the valence-band top and 0.17 eV below the conduction-band bottom, so the donor level is at least that deep. It isn't known whether the defect can turn negative.", "Counting from the valence-band top, the study from r²SCAN's energies, in the same gap, has (+1/0) at 3.63 eV. That study's energy at a charge of 0 isn't plain r²SCAN's, whose self-interaction tends to spread a carrier. The trapped electron's energy is taken from its orbital, as calculated in the same structure without that carrier. Not all of that study's levels are settled.", "At a charge of +1, it has 10 H at 2.69 to 2.92 Å, where Rb had 10 H at 2.86 to 3.05 Å.", "With self-interaction taken out, the study in r²SCAN traps an electron 0.83 eV from the conduction-band bottom, at a charge of 0. Methods can differ by half an eV or more on such a carrier, even on one structure.", "These further numbers aren't settled. A state at a charge of 0 isn't counted, since a carrier is bound less than in r²SCAN with its self-interaction taken out. If it is counted, then by HSE06's own states, at +1, 0 and −1, (+1/0) lies 0.38 eV below the conduction-band bottom.", "No starting structure put a second electron into the first one's distortion, so a state with two may lie lower than any here, which would deepen its level or add one.", "HSE06 often makes so wide a gap too narrow, by a few tenths of an eV or, in the widest, by over 2 eV, so levels may lie further from one edge or both than is given, and one just inside the true gap may be missed."], "on_the_method": {"known_error": "Twenty donors' levels were 0.13 eV from measured ones on average, but the eight deeper than 0.1 eV were 0.3 off and the worst 1.2."}}, "run_times": {"this_property": ["Our DFT code, r²SCAN single point (34 atoms, 16 k-points): 17 s on 4 vCPUs (Intel Xeon).", "Our DFT code, HSE06 single point with band energies (34 atoms, 12 k-points, bands at 4 k-points): 3.0 min on 16 vCPUs (Intel Xeon).", "Our DFT code, r²SCAN single point with band energies (34 atoms, 40 k-points, bands at 4 k-points): 16 s on 16 vCPUs (Intel Xeon).", "Our DFT code, r²SCAN DFPT Γ-point phonons, permittivity and Born charges with their ground state (34 atoms, 16 k-points, further k-points of its own for the field's response): 1.7 min on 16 vCPUs (Intel Xeon).", "pydefect, finite-size charge corrections, 20 runs: 2 to 6 s each on 4 vCPUs, summing to 58 s.", "Its runs, timed or not, include those on the perfect crystal, and the semilocal search for the defect's structures."]}}